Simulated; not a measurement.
{"formula": "HoBi", "space_group": "Fm-3m", "property": "shifts of the vibrations at Γ with pressure", "method": {"name": "harmonic modes at Γ, from force constants by displacements in r²SCAN+rVV10, in cells with 2% less and more volume, with the shape and atoms relaxed", "program": "Our DFT code, with our own scripts for the modes and their slopes", "known_error": "In our only test on a metal, Sb, the slope was nearly twice the measured one, while in 14 insulators without moments, half of 62 measured slopes, all under 10 cm⁻¹ per GPa, were met within 0.4."}, "notes": ["A Grüneisen parameter is −d ln ν/d ln V, and a slope is that times the frequency over the bulk modulus, both at zero pressure and 0 K.", "In our tests, two codes' Grüneisen parameters differed by up to 0.15 for lines above 170 cm⁻¹, and mostly by up to 0.4 for those from 90 to 150, and none under 90 was compared. For a line near 90 cm⁻¹ that pressure softens fast, they were −5.9 and −4.4.", "In our tests on 20 non-magnetic metals in r²SCAN, 1.5 times the k-points along each axis changed the highest line's Grüneisen parameter by 3% or less in 18, and by 10 and 14% in the other two.", "The k-points can move a metal's low modes far: in our tests a denser mesh raised one by half in one metal, and made a large imaginary one real in another.", "The vibrations are calculated without spin–orbit coupling, which can shift them with such heavy atoms.", "Our tests of these vibrations against measurement had no crystal with a partly filled 4f shell in the core.", "The remaining notes are on the crystal's structure and ground state.", "Ho is calculated as trivalent, with its 4f electrons held in the core, so their moment and levels are left out. Its PAW file is pslibrary's, regenerated with an added f projector that was set by agreement with VASP.", "The ground state's values with spin–orbit coupling are our DFT code's without it, plus the changes that VASP finds in r²SCAN, since our DFT code can't add it with our PAW files that hold 4f electrons in the core."], "caution": "Some of these results are doubtful; see the notes after them.", "values": {"highest_mode_slope_cm-1_per_GPa": 4.0, "highest_mode_gruneisen_parameter": 2.1, "least_gruneisen_parameter_of_modes_from_50_cm-1": 2.1, "modes": [{"frequency_cm-1": 119, "symmetry": "T1u", "allowed_in": "infrared", "gruneisen_parameter": 2.1, "slope_cm-1_per_GPa": 4.0, "kinetic_energy_and_motion": "Ho 56%, Bi 44%"}], "bulk_modulus_GPa": 62}, "structure": {"cell": {"a": 6.24}, "sites": [["Ho", "4a", 0, 0, 0], ["Bi", "4b", 0.5, 0.5, 0.5]], "relaxed_in": "r²SCAN+rVV10", "starting_structure": "a measured one from the Crystallography Open Database"}, "ground_state": {"method": "r²SCAN+rVV10", "program": "our DFT code", "energy_above_hull_meV_per_atom": 0, "magnetic_order_without_4f_moments": "none"}, "notes_on_the_results": {"notes": ["If it's really a metal, free electrons largely hide the infrared lines.", "A separate calculation of its harmonic spectrum, by frozen waves, found no imaginary mode at its own wavevectors."]}, "run_times": {"this_property": ["Our DFT code, r²SCAN+rVV10 relaxation in a fixed cell, 3 runs (2 atoms, 15×15×15 k-mesh, 1 step): 9 to 10 s each on 4 vCPUs (Intel Xeon), summing to 28 s.", "Our DFT code, r²SCAN+rVV10 finite-difference Γ-point phonons with their ground state, 3 runs (2 atoms, 15×15×15 k-mesh): 17 to 21 s each on 16 vCPUs (Intel Xeon), summing to 55 s.", "Together these used 17 vCPU-minutes."]}}